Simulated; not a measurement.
{"material": "amorphous Zr₃₂Cu₃₁Ta₁₉P₁₈", "nominal_atomic_percent": {"Cu": 31.0, "P": 18.0, "Ta": 19.0, "Zr": 32.0}, "how_its_cells_were_made": "The learned potential PET-MAD-S 1.6 cooled 6 melts of about 100 atoms (starting temperature 2300 to 2800 K) at 26 to 31 K/ps, with its pressure corrected to DFT's, to 45% of their starting temperature, and then to 300 K in a few ps. VASP, in r²SCAN at one k-point, without spin, then relaxed each glass's atoms and volume at 0 K. So fast a quench leaves more disorder than a real glass has, and the composition may really crystallise or unmix.", "cell": "Number 6 of 6. One cell's values scatter about the glass's.", "atoms_in_the_cell": {"Cu": 31, "P": 18, "Ta": 19, "Zr": 32}, "structure": {"method": "A learned potential's quench, relaxed in r²SCAN by VASP.", "cubic_cell_side_angstrom": 11.913, "positions_angstrom": {"Cu": [[3.29, 3.18, 7.05], [2.87, 5.8, 8.77], [6.87, 6.81, 7.54], [8.11, 0.09, 3.09], [2.04, 11.51, 7.71], [7.49, 5.72, 9.63], [9.07, 5.75, 7.76], [7.79, 8.16, 9.26], [4.65, 4.65, 5.55], [9.66, 6.63, 10.31], [3.69, 0.31, 5.93], [3.55, 9.79, 7.03], [7.89, 3.46, 7.69], [3.06, 8.39, 8.91], [9.2, 5.75, 0.73], [2.58, 4.02, 3.93], [5.71, 8.59, 2.34], [0.26, 4.85, 4.33], [11.14, 5.3, 2.18], [9.49, 11.11, 5.28], [11.58, 10.66, 7.34], [4.3, 2.5, 4.65], [7.96, 9.87, 6.81], [3.86, 5.04, 11.07], [8.53, 7.5, 5.84], [9.91, 7.24, 3.62], [10.67, 8.96, 5.43], [8.28, 2.43, 5.46], [3.94, 1.31, 8.44], [5.85, 9.03, 7.95], [5.3, 9.42, 0.07]], "P": [[11.68, 7.59, 10.06], [9.58, 0.27, 1.31], [0.74, 0.29, 3.28], [11.04, 0.76, 6.27], [7.92, 2.82, 11.36], [2.18, 2.52, 1.08], [2.26, 7.3, 1.79], [2.69, 8.16, 5.42], [10.17, 11.02, 9.21], [6.01, 11.49, 11.45], [2.14, 0.51, 9.86], [11.31, 2.58, 11.02], [3.33, 8.85, 11.12], [0.27, 10.09, 0.59], [1.12, 3.43, 7.78], [4.79, 3.03, 11.04], [9.02, 8.32, 1.81], [6.26, 7.44, 5.1]], "Ta": [[6.5, 4.81, 11.88], [1.94, 6.8, 10.99], [7.56, 10.65, 9.68], [11.8, 5.48, 8.59], [5.81, 2.31, 6.71], [6.79, 3.26, 3.63], [4.39, 7.08, 6.92], [7.28, 5.0, 5.69], [0.43, 2.9, 2.8], [9.33, 0.86, 10.82], [5.57, 11.13, 2.26], [11.65, 5.05, 11.43], [1.77, 4.99, 1.37], [5.92, 11.5, 7.29], [9.49, 4.41, 3.96], [6.25, 0.48, 4.73], [4.61, 6.84, 0.83], [10.83, 6.33, 5.98], [7.82, 10.41, 0.95]], "Zr": [[5.33, 4.38, 8.59], [1.39, 1.87, 5.53], [9.46, 3.83, 9.66], [10.73, 10.19, 2.73], [1.28, 10.5, 5.16], [10.62, 3.45, 6.52], [3.79, 0.81, 11.85], [3.27, 0.82, 3.02], [4.3, 10.72, 9.52], [6.48, 1.54, 9.62], [9.71, 3.07, 1.24], [10.26, 1.36, 3.83], [10.04, 8.51, 8.11], [0.91, 10.02, 10.03], [6.58, 1.65, 1.18], [1.96, 3.25, 10.41], [7.42, 7.57, 11.8], [0.98, 8.0, 7.46], [8.69, 0.68, 7.56], [11.79, 1.27, 8.79], [4.77, 9.74, 4.72], [5.15, 7.14, 9.87], [7.22, 6.2, 2.75], [0.76, 7.48, 3.89], [7.82, 9.44, 4.03], [9.9, 9.49, 11.28], [11.59, 7.63, 0.96], [0.29, 0.7, 0.69], [2.59, 9.76, 1.66], [1.97, 5.42, 6.17], [4.45, 3.81, 1.86], [4.02, 6.58, 3.7]]}}, "density": {"method": "The volume that VASP's r²SCAN gave after the learned potential's quench.", "known_error": "Against 31 measured amorphous metals it was 3% high on average, and its root-mean-square error in a change was 9%.", "g_per_cm3": 8.73}, "resistivity": {"method": "Calculated by the Kubo–Greenwood formula, in r²SCAN without spin, by our plane-wave PAW DFT code, at 500 eV on a shifted 3×3×3 mesh. The formula's delta function is broadened to a half-width of 0.1 eV at 1/e of its height. The conductivity is averaged over the axes. The structure is VASP's relaxed one, with no thermal motion, so the temperature enters only by the Fermi function. Spin–orbit coupling, localisation beyond the cell, and a real sample's impurities, voids and surfaces are left out.", "known_error": "It narrowly missed our bar on 93 measured amorphous metals with under 40% of Mn, Fe and Co. It was about 10% low on average, and the root-mean-square error of the logarithm was 26% (32% among films), against 53% for one constant. By a split made afterwards, the 71 that are based on transition metals give 21% against 28%, with 83% of clearly different pairs in the right order, where our bar is 85%. All ten that measure over 300 µΩ cm came out at 0.4 to 0.7 of that. Only one of the 93 held nitrogen, and none was a boride or phosphide of an early transition metal.", "at_300_k_microohm_cm": 195.0, "at_other_broadenings_microohm_cm": {"0.05 eV": 188.0, "0.2 eV": 198.0, "0.4 eV": 189.0}, "notes_on_the_results": {"cautions": ["Among the checked alloys that were calculated at 100 to 200 µΩ cm, one constant did as well as this method (22%), so a small difference from another such alloy may not be real."]}}, "density_of_states": {"method": "Our sums over the same levels, in r²SCAN without spin, by our plane-wave PAW DFT code, each broadened by exp(−x²/s²) with s = 0.15 eV, and counting both spins.", "known_error": "It wasn't checked against measurements. A measured Sommerfeld coefficient is larger than the bare one, by the electrons' coupling to vibrations and spins.", "at_the_fermi_level_per_ev_and_atom": 0.61}, "run_times": ["r²SCAN ground state and Kubo–Greenwood sums in our DFT code (100 atoms): 318 s on 16 vCPUs (AMD EPYC)."]}